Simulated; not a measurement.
{"formula": "YZr3", "space_group": "P6_3/mmc", "property": "plasma frequency and Fermi velocity", "method": {"name": "r²SCAN", "program": "The DFT code and BoltzTraP2 26.3.1", "known_error": "In our tests on 28 metals, its plasma frequencies missed the measured ones by 13% in the median and were mostly too high, most of all in the magnets Fe and FeSn, at 1.7 and 2.6 times the measured."}, "notes": ["BoltzTraP2 interpolated the bands from 98 irreducible k-points. The sums over the Fermi surface are at 300 K, without spin–orbit coupling. The plasma frequency is Drude's, unscreened. All electrons are taken to have one mean free path λ, which isn't calculated. Correlations that make electrons heavier are left out."], "structure": {"cell": {"a": 6.698, "c": 5.219}, "sites": [["Y", "2c", "1/3", "2/3", 0.25], ["Zr", "6h", 0.8394, 0.6788, 0.25]], "relaxed_in": "r²SCAN", "starting_structure": "a calculated one from the Open Quantum Materials Database"}, "values": {"plasma_frequency_eV": 3.0, "rms_fermi_velocity_1e5_m_per_s": 3.67, "resistivity_times_mean_free_path_1e-16_ohm_m2": 22.1, "lowest_plasma_frequency_eV": 2.01, "highest_plasma_frequency_eV": 3.39, "resistivity_times_mean_free_path_along_best_axis_1e-16_ohm_m2": 17.6, "resistivity_times_mean_free_path_along_worst_axis_1e-16_ohm_m2": 44.8}, "ground_state": {"method": "r²SCAN", "program": "dft", "energy_above_hull_meV_per_atom": 77, "magnetic_order": "none"}, "notes_on_the_results": {"notes": ["The plasma frequency is 3.39 eV in the ab plane and 2.01 along c, with a root mean square of 3.00. On their own k-mesh, these sums have 0.65 states per eV and atom at the Fermi level.", "The resistivity times λ is 17.6 × 10⁻¹⁶ Ω m² in the ab plane and 44.8 along c, with a harmonic mean of 22.1."]}, "run_times": {"this_property": ["r²SCAN single point with band energies, 2 runs (8 atoms, 288 k-points): 14 s (bands at 40 k-points) and 15 s (bands at 98 k-points) on 4 vCPUs (AMD EPYC).", "r²SCAN single point with band energies (8 atoms, 288 k-points, bands at 320 k-points): 12 s on 16 vCPUs (AMD EPYC).", "BoltzTraP2, band interpolation and Boltzmann transport, 2 runs (8 atoms): 4 s (9 bands, 40 irreducible k-points) and 5 s (10 bands, 98 irreducible k-points) on 4 vCPUs (AMD EPYC).", "Together these used 5.7 vCPU-minutes."]}}